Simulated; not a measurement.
{"material": "amorphous SiO₂/largely crystalline HfO₂ with an oxide layer of 75% Sc and 25% Zr", "family": "dipole layers between amorphous silica and largely crystalline hafnia", "design": {"dopant": "Sc", "codopant": "Zr", "share": 25}, "added_cations_1e14_per_cm2": {"Sc": 5.44, "Zr": 1.81}, "method": "Learned potentials made this structure. NEP89 quenched the two films, and PET-MAD relaxed them, and then, with every mass set to 25 u, melted the middle of the stack at 5000 K, held it at 3200 K for 4.5 ps, cooled it to 1400 K in 9 ps and then to 100 K, and relaxed it. r²SCAN at 500 eV (PAW, Γ point, dipole correction) then relaxed it for up to 12 steps, towards 0.12 eV/Å. Atoms tagged 0 stayed where the potentials put them, and those tagged 2 moved as one body. The undoped stacks' and crystalline oxides' values were calculated beforehand in the DFT code, with the same PAW files. A threshold shift is the vacuum step of a blank, which is the same stack with a layer of HfO₂, less this stack's.", "check_against_measurements": "This method missed its check: for six elements, differences between mean shifts were 0.32 V off, where 0.25 was allowed and predicting no change gives 0.44. That supports a large change's direction, and not its size. The other quantities are unchecked. Measured with Sc alone, in other stacks: −0.05 V for a whole film of its oxide, with fixed charge taken out (Adachi et al., ECS Transactions 11(4), 157, 2007). No measured shift was compared for Zr.", "limits": "There is no silicon channel, gate metal or fixed charge, and the layer was put at the interface by hand. The potentials have no explicit long-range electrostatics. PET-MAD's energies favour large dipoles more than r²SCAN's do, so it probably exaggerates differences between layers. The slab's free faces can set its gap. The melt's height is fixed by an assumed volume for each oxide, which the added thickness mostly repeats.", "note": "This is one small glass. Its step scatters from glass to glass by 0.6 to 1.2 V, depending on the layer, so only the mean of many is a prediction. A state's shares are as the DFT code divides it among the atoms, and another division would give other shares.", "zero_of_the_shifts": "The blank only adds HfO₂ to HfO₂, which should shift nothing, yet its vacuum step lies 0.26 ± 0.05 V from that of the stack with no layer, for an unknown cause. So the zero of these shifts is unsure by about that much, and those from the blank were mostly more negative than the measured ones. This layer's mean shift is negative from the blank and positive from the stack with no layer, so the calculation doesn't show which way it moves a threshold.", "threshold_shift_of_all_cells_V": {"mean": -0.124, "standard_error": 0.065, "cells": 127, "mean_from_the_stack_with_no_layer": 0.14}, "r2SCAN": {"vacuum_step_hafnia_less_silica_eV": -1.165, "slab_gap_eV": 4.414, "highest_filled_state_shares": {"Si": 0.01, "O": 0.95, "Hf": 0.02, "Sc": 0.01, "Zr": 0.01}, "lowest_empty_state_shares": {"Si": 0.01, "O": 0.36, "Hf": 0.37, "Sc": 0.23, "Zr": 0.04}, "threshold_shift_V": -0.918, "largest_force_left_eV_per_angstrom": 0.11, "dopants": {"Sc": {"effective_coordination_number": 4.65, "oxygen_bond_angstrom": 2.069, "share_of_its_oxygens_on_Si": 0.44, "share_of_its_oxygens_on_Hf": 0.48}, "Zr": {"effective_coordination_number": 4.82, "oxygen_bond_angstrom": 2.051, "share_of_its_oxygens_on_Si": 0.4, "share_of_its_oxygens_on_Hf": 0.4}}, "Si_O_Si_bridges": 42, "oxygens_on_one_Si": 12, "O_O_bonds": 0}, "structure_from_the_learned_potentials": {"cell_angstrom": [10.5, 10.5, 29.0], "elements": "Si Si Si O O Si O Si O O O O O Si O Si O Si O O O Si O O Si O O O O O Si Si Si O Si Si O Si O O O O Si O Si O O O O O Si Si O O O Si Si O O O Si O O Si O O O O O O O O Hf O O O Hf O O O O O O O O O O O Hf Hf O O O O Hf O Hf Hf Hf Hf Hf O O O O Hf O Hf O Hf Hf O O O O Hf O O Hf O Hf Hf Hf O O Hf Hf O Hf Hf O O O O Hf O O O O O O O O O Sc O O Zr Sc O O O Sc O Sc Sc O O O Sc Zr O O O O", "tags": "100000100111101010100010000011111100110000011010001111111110111101101000122212212212222111111221112121211212122211211122211221112212212111221221111111111111111111111", "positions_angstrom": [[6.981, 2.694, 12.658], [4.351, 6.326, 8.923], [2.448, 8.462, 8.074], [2.838, 4.144, 6.234], [7.627, 9.33, 5.376], [5.653, 1.527, 7.824], [5.268, 0.632, 9.1], [7.677, 0.293, 6.071], [6.146, 0.677, 6.504], [4.822, 2.484, 15.163], [9.609, 0.206, 14.581], [3.936, 6.499, 10.499], [4.562, 9.056, 10.72], [7.079, 5.138, 6.177], [9.439, 10.043, 12.011], [1.261, 4.443, 6.484], [1.4, 3.92, 10.855], [0.442, 7.311, 6.425], [1.761, 9.666, 12.258], [1.574, 8.473, 6.691], [0.241, 3.421, 5.683], [9.214, 2.897, 5.999], [8.814, 5.79, 12.365], [8.537, 1.519, 5.34], [8.112, 7.9, 6.007], [5.745, 7.101, 8.765], [7.882, 7.853, 7.627], [10.353, 6.924, 7.876], [9.47, 4.196, 10.021], [7.768, 6.339, 14.76], [0.119, 7.573, 9.355], [9.702, 10.244, 10.451], [8.418, 4.984, 10.991], [0.433, 6.227, 10.185], [7.291, 6.694, 8.617], [4.309, 4.074, 6.913], [5.909, 7.216, 12.126], [8.587, 10.491, 13.33], [3.362, 9.729, 8.422], [4.557, 2.524, 7.225], [8.149, 4.062, 5.615], [8.451, 0.153, 7.489], [8.473, 1.536, 8.357], [9.554, 8.712, 9.837], [4.107, 10.263, 9.753], [7.405, 5.312, 7.768], [1.493, 8.401, 9.357], [3.285, 7.091, 7.989], [7.002, 2.208, 8.427], [9.685, 7.836, 5.572], [4.509, 7.649, 11.536], [1.355, 3.451, 12.454], [7.876, 6.266, 10.068], [7.232, 3.488, 14.185], [10.467, 3.726, 13.236], [2.812, 9.269, 13.452], [1.796, 0.524, 11.386], [8.794, 0.928, 9.822], [0.674, 0.392, 10.25], [4.376, 4.826, 8.347], [5.738, 3.78, 14.958], [7.463, 3.768, 11.524], [1.68, 1.806, 12.385], [0.504, 4.652, 9.7], [0.984, 4.418, 8.104], [3.199, 0.764, 10.627], [3.48, 7.808, 12.868], [9.368, 2.627, 7.597], [2.756, 2.764, 17.848], [7.318, 6.586, 5.442], [1.026, 5.926, 5.846], [5.529, 4.662, 5.987], [1.358, 9.985, 19.497], [3.848, 6.434, 21.837], [6.335, 1.188, 23.596], [3.848, 9.933, 21.839], [6.635, 2.942, 19.536], [6.377, 6.434, 21.64], [1.13, 6.43, 21.661], [5.234, 4.623, 19.888], [6.334, 4.685, 23.594], [3.535, 1.18, 23.657], [5.215, 1.111, 20.008], [8.775, 8.182, 23.66], [1.089, 4.68, 23.617], [6.335, 8.19, 23.59], [9.104, 2.927, 21.845], [7.776, 4.709, 19.703], [6.661, 9.873, 19.522], [3.902, 8.255, 18.302], [5.059, 6.461, 18.04], [2.53, 4.829, 19.297], [7.807, 6.403, 17.748], [6.377, 9.941, 21.636], [2.386, 6.431, 23.24], [4.539, 7.155, 15.543], [1.378, 6.546, 19.536], [9.218, 4.649, 18.248], [10.222, 1.179, 22.14], [9.168, 1.212, 18.453], [7.628, 9.932, 23.224], [2.749, 9.958, 17.919], [1.131, 9.932, 21.659], [2.911, 4.805, 16.226], [1.518, 1.5, 15.573], [2.386, 2.929, 23.24], [7.699, 8.102, 19.711], [10.219, 4.678, 22.142], [10.176, 8.276, 16.343], [7.627, 6.432, 23.227], [2.386, 9.931, 23.241], [9.104, 9.93, 21.843], [0.006, 8.328, 19.86], [2.526, 1.204, 19.819], [6.379, 2.93, 21.637], [1.446, 3.007, 19.542], [2.568, 8.233, 19.848], [8.094, 2.887, 17.964], [7.627, 2.928, 23.226], [3.535, 8.181, 23.656], [4.966, 4.683, 22.121], [4.136, 4.46, 17.902], [6.553, 6.409, 19.507], [1.132, 2.925, 21.658], [3.85, 2.932, 21.841], [0.799, 6.676, 16.251], [3.989, 1.092, 18.397], [1.973, 9.023, 14.825], [4.965, 8.185, 22.118], [4.967, 1.183, 22.12], [5.246, 9.89, 18.026], [1.091, 8.182, 23.617], [8.773, 4.678, 23.658], [10.379, 6.364, 18.19], [10.22, 8.181, 22.142], [0.001, 4.6, 19.976], [10.483, 1.222, 20.011], [5.081, 4.894, 13.996], [1.091, 1.183, 23.617], [8.777, 1.178, 23.659], [0.145, 2.969, 17.958], [9.105, 6.431, 21.848], [3.534, 4.683, 23.655], [7.728, 1.187, 19.873], [3.845, 1.974, 13.507], [5.233, 2.739, 18.084], [2.262, 7.094, 17.636], [0.625, 10.216, 15.731], [7.575, 7.384, 13.064], [7.622, 9.249, 13.62], [5.197, 8.171, 19.964], [1.444, 6.337, 14.457], [6.326, 6.484, 16.15], [2.636, 3.896, 13.357], [9.132, 8.169, 18.225], [1.431, 3.276, 16.251], [7.908, 1.395, 12.863], [5.451, 2.344, 12.467], [5.9, 4.547, 16.406], [9.083, 4.776, 14.203], [3.422, 5.935, 14.438], [8.139, 9.996, 18.039], [3.822, 10.489, 13.596], [0.202, 10.442, 17.802], [10.143, 4.839, 16.09]]}, "structure_after_r2SCAN": {"cell_angstrom": [10.5, 10.5, 29.0], "elements": "Si Si Si O O Si O Si O O O O O Si O Si O Si O O O Si O O Si O O O O O Si Si Si O Si Si O Si O O O O Si O Si O O O O O Si Si O O O Si Si O O O Si O O Si O O O O O O O O Hf O O O Hf O O O O O O O O O O O Hf Hf O O O O Hf O Hf Hf Hf Hf Hf O O O O Hf O Hf O Hf Hf O O O O Hf O O Hf O Hf Hf Hf O O Hf Hf O Hf Hf O O O O Hf O O O O O O O O O Sc O O Zr Sc O O O Sc O Sc Sc O O O Sc Zr O O O O", "tags": "100000100111101010100010000011111100110000011010001111111110111101101000122212212212222111111221112121211212122211211122211221112212212111221221111111111111111111111", "positions_angstrom": [[6.883, 2.715, 12.542], [4.351, 6.326, 8.923], [2.448, 8.462, 8.074], [2.838, 4.144, 6.234], [7.627, 9.33, 5.376], [5.653, 1.527, 7.824], [5.296, 0.635, 9.092], [7.677, 0.293, 6.071], [6.146, 0.677, 6.504], [4.732, 2.64, 15.079], [9.68, 0.526, 14.438], [3.986, 6.492, 10.501], [4.638, 9.085, 10.639], [7.079, 5.138, 6.177], [9.44, 10.054, 11.984], [1.261, 4.443, 6.484], [1.376, 3.921, 10.851], [0.442, 7.311, 6.425], [1.77, 9.669, 12.182], [1.574, 8.473, 6.691], [0.241, 3.421, 5.683], [9.214, 2.897, 5.999], [8.91, 5.798, 12.218], [8.537, 1.519, 5.34], [8.112, 7.9, 6.007], [5.745, 7.101, 8.765], [7.882, 7.853, 7.627], [10.353, 6.924, 7.876], [9.46, 4.176, 9.946], [7.725, 6.451, 14.407], [0.124, 7.56, 9.356], [9.7, 10.238, 10.42], [8.414, 4.97, 10.91], [0.437, 6.214, 10.18], [7.291, 6.694, 8.617], [4.309, 4.074, 6.913], [6.037, 7.328, 12.016], [8.604, 10.618, 13.287], [3.362, 9.729, 8.422], [4.557, 2.524, 7.225], [8.149, 4.062, 5.615], [8.451, 0.153, 7.489], [8.473, 1.536, 8.357], [9.552, 8.692, 9.847], [4.123, 10.284, 9.721], [7.405, 5.312, 7.768], [1.497, 8.386, 9.359], [3.285, 7.091, 7.989], [7.002, 2.208, 8.427], [9.685, 7.836, 5.572], [4.616, 7.69, 11.44], [1.241, 3.397, 12.415], [7.9, 6.293, 10.046], [7.131, 3.548, 14.034], [10.346, 3.614, 13.174], [2.86, 9.261, 13.336], [1.789, 0.514, 11.295], [8.786, 0.927, 9.819], [0.67, 0.369, 10.162], [4.376, 4.826, 8.347], [5.63, 3.928, 14.714], [7.402, 3.804, 11.424], [1.634, 1.784, 12.288], [0.497, 4.65, 9.68], [0.984, 4.418, 8.104], [3.201, 0.78, 10.574], [3.523, 7.861, 12.681], [9.368, 2.627, 7.597], [2.728, 3.118, 17.361], [7.318, 6.586, 5.442], [1.026, 5.926, 5.846], [5.529, 4.662, 5.987], [1.351, 10.318, 19.032], [3.826, 6.792, 21.33], [6.313, 1.546, 23.089], [3.826, 10.292, 21.332], [6.644, 3.326, 19.054], [6.356, 6.793, 21.133], [1.108, 6.788, 21.154], [5.219, 5.01, 19.423], [6.312, 5.044, 23.087], [3.514, 1.539, 23.15], [5.179, 1.409, 19.492], [8.753, 8.54, 23.153], [1.068, 5.039, 23.11], [6.313, 8.549, 23.083], [9.082, 3.286, 21.338], [7.759, 5.087, 19.192], [6.614, 10.246, 19.008], [3.881, 8.607, 17.798], [5.037, 6.827, 17.593], [2.49, 5.164, 18.878], [7.786, 6.797, 17.272], [6.355, 10.299, 21.129], [2.365, 6.79, 22.733], [4.498, 7.364, 15.105], [1.363, 6.909, 19.04], [9.238, 4.994, 17.748], [10.2, 1.537, 21.633], [9.118, 1.567, 17.943], [7.606, 10.291, 22.717], [2.669, 10.286, 17.372], [1.11, 10.291, 21.152], [2.824, 5.161, 15.883], [1.81, 1.657, 15.153], [2.364, 3.288, 22.733], [7.69, 8.488, 19.233], [10.197, 5.037, 21.635], [10.156, 8.584, 15.868], [7.606, 6.79, 22.72], [2.365, 10.29, 22.734], [9.082, 10.288, 21.336], [-0.007, 8.668, 19.373], [2.509, 1.533, 19.291], [6.357, 3.289, 21.13], [1.396, 3.319, 19.014], [2.566, 8.596, 19.363], [8.063, 3.257, 17.456], [7.605, 3.287, 22.719], [3.513, 8.54, 23.149], [4.944, 5.042, 21.614], [4.092, 4.821, 17.543], [6.558, 6.799, 19.024], [1.11, 3.284, 21.151], [3.828, 3.291, 21.334], [0.827, 7.018, 15.752], [3.965, 1.444, 17.855], [2.015, 8.98, 14.7], [4.943, 8.544, 21.611], [4.945, 1.542, 21.613], [5.2, 10.235, 17.494], [1.069, 8.541, 23.11], [8.752, 5.037, 23.151], [10.375, 6.722, 17.696], [10.198, 8.54, 21.635], [-0.037, 4.912, 19.454], [10.451, 1.587, 19.503], [4.948, 4.888, 13.611], [1.069, 1.541, 23.11], [8.755, 1.536, 23.152], [0.124, 3.255, 17.403], [9.083, 6.789, 21.341], [3.512, 5.041, 23.148], [7.709, 1.561, 19.369], [3.74, 1.947, 13.501], [5.186, 3.109, 17.704], [2.253, 7.431, 17.184], [0.784, 10.451, 15.47], [7.778, 7.569, 12.801], [7.691, 9.354, 13.66], [5.184, 8.556, 19.458], [1.42, 6.458, 13.975], [6.283, 6.798, 15.746], [2.432, 3.827, 13.453], [9.104, 8.526, 17.725], [1.516, 3.543, 15.631], [7.844, 1.439, 12.724], [5.352, 2.351, 12.39], [5.806, 4.867, 16.043], [8.965, 4.828, 14.021], [3.394, 6.057, 14.088], [8.087, 10.362, 17.533], [3.867, 10.471, 13.509], [0.143, 10.726, 17.386], [10.106, 5.181, 15.683]]}, "run_times": ["melt and quench of 2 cells with the learned potential PET-MAD, 64 runs (165 atoms): 1,986 to 4,777 s each on 4 vCPUs (AMD EPYC, Intel Xeon).", "r²SCAN relaxation, 128 runs (165 atoms): 116 to 967 s each on 16 vCPUs (AMD EPYC, Intel Xeon).", "HSE06 single point, 4 runs (165 atoms): 430 to 681 s each on 16 vCPUs (AMD EPYC)."]}